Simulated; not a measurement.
{"formula": "Zr2Ti3Ru", "space_group": "R-3m", "property": "Mössbauer parameters", "of": {"nucleus": "99Ru"}, "method": {"name": "r²SCAN", "program": "dft", "known_error": "In our tests its isomer shifts missed 11 measured ones by 0.06 mm/s on average, of a range of 1.9."}, "notes": ["The parameters are for atoms at rest. Velocities are for the γ ray of 89.4 keV. The coupling is eQVzz, for the excited level's tabulated quadrupole moment Q of +231 mb (Stone, IAEA, INDC(NDS)-0833, 2021).", "The isomer shift is against Ru metal, from the density at the nucleus by a straight line that is fitted to the measured shifts of 11 sites. Four of those are complex ions, which we calculated in salts of our own choice. We haven't compared this nucleus's calculated couplings with measured ones."], "values": {"sites": {"Ru": {"isomer_shift_mm_per_s": 0.28, "quadrupole_coupling_mm_per_s": 1.19, "Vzz_1e21_V_per_m2": 15.3, "asymmetry": 0, "Vzz_axis": "along c"}}}, "structure": {"cell": {"a": 5.656, "c": 11.835}, "sites": [["Zr", "6c", 0, 0, 0.376], ["Ti", "9d", 0.5, 0, 0.5], ["Ru", "3a", 0, 0, 0]], "relaxed_in": "r²SCAN", "starting_structure": "a guess, made by putting other elements into another crystal's structure, and relaxing or resizing it with learned potentials"}, "ground_state": {"method": "r²SCAN", "program": "dft", "energy_above_hull_meV_per_atom": 0, "magnetic_order": "none"}, "notes_on_the_results": {"notes": ["By Löwdin's projections, Ru's d orbitals hold 7.49 electrons, and dxy + dx²−y² − (dxz + dyz)/2 − dz² is −0.07, with z along the axis of Vzz. These counts move charge from anions to cations, so they compare only between sites with like neighbours, and to about 0.03 electron. A positive imbalance makes Vzz more positive, but uneven p orbitals, which aren't counted, often outweigh it."]}, "run_times": {"this_property": ["r²SCAN single point with electric field gradients (6 atoms, 16×16×16 k-mesh): 13 s on 16 vCPUs (AMD EPYC).", "r²SCAN single point with electric field gradients (6 atoms, 13×13×13 k-mesh): 23 s on 4 vCPUs (AMD EPYC).", "r²SCAN single point (6 atoms, 10×10×10 k-mesh): 19 s on 4 vCPUs (AMD EPYC).", "Together these used 6.3 vCPU-minutes."]}}